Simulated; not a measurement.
{"formula": "Zr8C4ON3", "space_group": "R-3m", "property": "relaxed structure and formation energy", "method": {"name": "r²SCAN", "program": "dft", "known_error": "On compounds other than oxides and halides in our tests, it missed measured formation enthalpies by 0.06 eV per atom and volumes by 1.6% on average. Its competing phases and elements may have used any of our builds. Put on one zero, their energies agreed within 0.13 meV per atom in nine of ten, but about one magnetic run in fifty ended in another state."}, "notes": ["A learned potential took the relaxation's first steps, and DFT finished it. No distortion of lower symmetry was looked for, except any that an order of spins or orbitals brings, so the crystal may be unstable against one.", "The hull is built from a list of measured and predicted phases of these elements, in the same method. Most of those were relaxed by a learned potential and then loosely by DFT, which in a few left the potential's cell as it was.", "In our tests the cohesive energies of 22 transition metals missed by 0.4 eV per atom on average, and a compound carries its elements' errors in proportion.", "The states at the Fermi level are averaged over about 0.1 eV.", "A label such as Zr1 counts that element's sites, in the structure's order.", "The formation energy is relative to ω-Zr (lower in r²SCAN than its usual form), graphite, O₂ molecules and N₂ molecules.", "Our list of phases has no other structure of this formula, so none was compared."], "structure": {"cell": {"a": 6.57, "c": 16.153}, "sites": [["Zr", "6c", 0, 0, 0.2509], ["Zr", "18h", 0.1638, 0.8362, 0.0806], ["C", "3a", 0, 0, 0], ["C", "9e", 0.5, 0, 0], ["O", "3b", 0, 0, 0.5], ["N", "9d", 0.5, 0, 0.5]], "relaxed_in": "r²SCAN", "before_relaxation": {"source": "a calculated one from the Alexandria database", "space_group": "R-3m", "cell": {"a": 6.606, "c": 16.238}, "sites": [["Zr", "6c", 0, 0, 0.2508], ["Zr", "18h", 0.1637, 0.8363, 0.0807], ["C", "3a", 0, 0, 0], ["C", "9e", 0.5, 0, 0], ["O", "3b", 0, 0, 0.5], ["N", "9d", 0.5, 0, 0.5]]}}, "values": {"formation_energy_eV_per_atom": -1.641, "energy_above_hull_meV_per_atom": 10, "cohesive_energy_eV_per_atom": 7.46, "band_gap_eV": 0.0, "states_at_fermi_level_per_eV_per_atom": 0.22, "unenhanced_sommerfeld_coefficient_mJ_per_K2_per_mol_of_atoms": 0.53, "density_g_per_cm3": 6.89, "volume_Å3_per_atom": 12.58, "magnetic_order": "none", "dimensions_of_bonding": 3, "is_polar": false, "nearest_neighbours_Å": {"Zr–C": 2.27, "Zr–N": 2.33, "Zr–O": 2.38}, "neighbours": {"Zr1": "3 C at 2.32 Å and 3 N at 2.33 Å [ZrC₃N₃ octahedron]", "Zr2": "3 C (1 at 2.27 and 2 at 2.31 Å), 2 N at 2.34 Å and 1 O at 2.38 Å [ZrC₃N₂O octahedron]", "C1": "6 Zr at 2.27 Å", "C2": "6 Zr (4 at 2.31 and 2 at 2.32 Å)", "O": "6 Zr at 2.38 Å", "N": "6 Zr (2 at 2.33 and 4 at 2.34 Å)"}, "shortest_distances_of_other_pairs_Å": {"Zr–Zr": 3.2}, "lowest_mixture_of_other_formulas": [{"formula": "Zr2CN", "space_group": "I4_1/amd", "share_of_atoms": 0.528, "formation_energy_eV_per_atom": -1.534, "structure_is_from": "our own calculations"}, {"formula": "Zr6C3N2", "space_group": "C2/m", "share_of_atoms": 0.306, "formation_energy_eV_per_atom": -1.358, "structure_is_by_analogy": true}, {"formula": "ZrO2", "space_group": "P2_1/c", "share_of_atoms": 0.083, "formation_energy_eV_per_atom": -3.742, "structure_is_from": "the Materials Project"}, {"formula": "Zr6C5O", "space_group": "C2/m", "share_of_atoms": 0.083, "formation_energy_eV_per_atom": -1.377, "structure_is_from": "Alexandria"}], "energy_above_that_mixture_meV_per_atom": 10}, "notes_on_the_results": {"notes": ["Through its 3 C and 3 N, Zr1 shares edges with 12 Zr, and corners with 6 Zr (Zr–C/N–Zr 180°). Through its 3 C, 1 O and 2 N, Zr2 shares edges with 12 Zr, and corners with 6 Zr (Zr–C/N/O–Zr 180°).", "No lower state came from starting with parallel spins."]}, "run_times": {"relaxation_and_ground_state": ["The learned potential PET-MAD, first guess at the structure, which DFT may not use (16 atoms): 14 s on 4 vCPUs (AMD EPYC).", "r²SCAN single point, 4 runs (16 atoms): from 9 s (196 k-points, light settings) to 16 s (196 k-points, spin-polarised, light settings) on 4 vCPUs (AMD EPYC), summing to 52 s.", "r²SCAN single point (16 atoms, 10×10×10 k-mesh): 11 s on 16 vCPUs (AMD EPYC).", "r²SCAN relaxation (16 atoms, 6×6×6 k-mesh, 5 steps): 10 s on 16 vCPUs (AMD EPYC).", "r²SCAN single point with band energies (16 atoms, 6×6×6 k-mesh, bands at 111 k-points): 11 s on 16 vCPUs (AMD EPYC).", "Together these used 13 vCPU-minutes."]}}